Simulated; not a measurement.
{"fragment": "CH2CH2I", "formula": "C2H4I", "covered_by": "Cl*, 10 in the cell, or 8.9 a nm²", "face": "Mo(110)", "about": "Part of a network of reactions for the thermal atomic layer deposition of Mo on itself. The slab was cut from the crystal at rev-vdW-DF2's lattice (a = 3.149 Å), and is 6.7 Å thick, with its lowest 50% of atoms held. In rev-vdW-DF2's tests of this slab with Cl, CO and an adatom, a finer k-mesh than the energies' moved an energy of adsorption by up to 0.03 eV (1.5%), a wider cell (where the site was the same) by 0.02 eV (0.8%), and more held layers by 0.02 eV (0.9%), where the percentages are of those energies' mean size. ", "method": "Plane-wave PAW DFT in our DFT code. rev-vdW-DF2 made the structures and vibrations, from starts that learned potentials proposed, and r²SCAN+rVV10, optB88-vdW and RPBE are single points on those structures. optB88-vdW is close kin to rev-vdW-DF2, so their agreement shows little. RPBE has no dispersion, so it binds large fragments too weakly, to the slab and to each other. A star marks what is adsorbed. Energies are electronic, with no zero-point energy unless they say so. PET-MAD ran with D3 dispersion. The slab is Mo64, with its lowest 32 atoms held, in a cell of 1.12 nm² by 25 Å, with a dipole correction. Its k-mesh is 2×2 shifted for structures and 3×3 for energies, which are extrapolated from a Gaussian smearing of 0.2 eV. Each energy had a search for lower electronic states. rev-vdW-DF2's also tested for a magnet, and the other methods have spin only where it found one. In a bond or a structure the slab's atoms are marked (s) and the layer's (l), and z is from the slab's highest atom under the layer alone. Atoms count as bonded within 1.22 times the sum of their covalent radii plus 0.1 Å, and hollows of different stacking aren't told apart. Wavenumbers are with the slab held still, so by the reduced mass the stretch of a bond to one of its atoms is too low, by up to about half where that atom is much the lighter. The layer is held still too, so the stretch of a heavy atom's bond to one of its light atoms can be several times too low. The layer's copies are spectators, and whatever the equation names is added to them. Every structure has that same count, which stay whole on the slab but are arranged anew, and its energy is taken against the layer alone, as its own search arranged it, which needn't be the lowest way. What is added can squeeze the spectators into the rest of a small cell, which can cost more than on a wide face at this coverage. Only a metal atom that is added, bare or in a complex, may bond to spectators, and not if one of its ligands is their like. Any other bond to one counts as another species, and so as another step. Whether such a layer would form, or last at a process's temperature, isn't tested here.", "the_layer_alone_in_rev-vdW-DF2": {"copies_by_their_bonds": {"Cl to 3 Mo": 10}}, "known_errors": ["Against 9 binding energies of H, O and small molecules on Ru, Rh and Ir, derived from measurements, the mean absolute error was 0.33 eV (29% of the mean size) in rev-vdW-DF2, 0.49 (43%) in r²SCAN+rVV10, 0.33 (29%) in optB88-vdW and 0.29 (25%) in RPBE. In rev-vdW-DF2, all of them were too strong. RPBE's error is mostly that of NH₃ and two alkanes, which it binds too weakly or not at all. In rev-vdW-DF2, 7 differences between them of over 0.2 eV (0.61 on average) were 25% off, and 100% had the right sign. So rev-vdW-DF2 missed our pass mark (0.2 eV and 25%, with differences under 50% off and 85% right in sign). Trends between faces are barely tested. No measured case had a halogen, a precursor or a large ligand, or was on Mo or a compound.", "That check is of clean faces. Among spectators only two values were checked, water's binding among O on Ru and CO's barrier to burning among O on Rh (with 0.44 of a layer, against the measured 0.5), and the mean absolute error was 0.18 eV (20% of the mean size) in rev-vdW-DF2, 0.33 (37%) in r²SCAN+rVV10, 0.18 (21%) in optB88-vdW and 0.27 (30%) in RPBE. These are too few for a pass.", "A lower arrangement may exist. A fragment that is no step's reactant has seldom had such a start.", "Of 161 random states and tops on covered faces, a search twice as long from another seed found one lower by over 0.1 eV for 29 (18%), by 1.12 eV at most, and only a higher one for 25. It found one for 1 of the 2 that had none.", "In 14 random cases with no spin in the narrower cells, VASP's r²SCAN+rVV10 gave the saddles' heights over their two ends within 0.008 eV of this program's on average (1.0% of their mean size), and 0.04 eV at worst."], "search": "The learned potential PET-MAD relaxed 72 starts, and then 32 changes to the lowest. Some were set aside, as it broke up (27 starts). Another learned potential relaxed the lowest again. DFT relaxed 5 of the proposed structures.", "reaction": "2 CH4(g) + HI(g) → CH2CH2I* + 2.5 H2(g)", "its_energy_eV": {"covered": {"rev-vdW-DF2": 2.32, "r²SCAN+rVV10": 2.4, "optB88-vdW": 2.3, "RPBE": 3.87, "range": "1.57 eV, 58% of their mean size (0.10 eV without RPBE)", "signs": "agree"}, "clean": {"rev-vdW-DF2": 0.86, "r²SCAN+rVV10": 0.93, "optB88-vdW": 0.85, "RPBE": 1.88}}, "rise_from_the_clean_face_eV": {"rev-vdW-DF2": 1.46, "r²SCAN+rVV10": 1.46, "optB88-vdW": 1.45, "RPBE": 1.98, "range": "0.53 eV, 33% of their mean size (0.01 eV without RPBE)", "signs": "agree"}, "in_rev-vdW-DF2": {"bonded": "C to 2 Mo", "bonded_on_the_clean_face": "C to 3 Mo; H to 1 Mo (×2)", "bonds_to_the_slab_Å": {"C1–Mo(s)": [2.34, 2.46]}, "own_bonds_Å": {"C1–H2": 1.11, "C1–H3": 1.1, "C1–C4": 1.5, "C4–H5": 1.09, "C4–H6": 1.09, "C4–I7": 2.22}, "bader_charge_e": -0.42, "bader_charges_e": {"C1": -0.36, "H2": -0.0, "H3": 0.01, "C4": -0.1, "H5": 0.05, "H6": 0.04, "I7": -0.07}, "work_function_eV": {"the_layer_alone": 4.63, "with_it": 5.02}, "wavenumbers_cm-1": "14 28 81 181 199 366 390 488 643 755 986 1022 1091 1156 1218 1386 1409 2831 2986 3026 3115", "to_the_nearest_spectators_Å": ["H2–Cl(l) 2.42", "H5–Cl(l) 2.46", "H2–Cl(l) 2.64"], "structure_Å": "C1 0.00 0.00 1.90; H2 0.12 -1.11 1.94; H3 -1.07 0.12 2.11; C4 0.80 0.59 3.02; H5 1.86 0.33 3.02; H6 0.68 1.67 3.14; I7 0.09 -0.22 4.96; Mo(s) 0.88 -1.04 -0.15; Mo(s) 0.07 1.37 0.00; Cl(l) 2.34 -2.04 1.69; Cl(l) 3.87 0.77 1.67; Cl(l) -2.01 -2.67 1.83"}, "doubts": ["Some of these results are doubtful; see the notes after them."], "notes_on_the_results": {"doubts": ["In rev-vdW-DF2 4 of 5 starts of CH2CH2I* on the clean face didn't stay as they were. The lowest of those became C2H4* + I*, 3.02 eV below the given state, which may be short-lived."]}, "run_times": ["a search for a fragment's layers with the learned potential PET-MAD (80 atoms): 1,005 s on 16 vCPUs (AMD EPYC).", "anneals by molecular dynamics, and relaxations with a learned potential, and not DFT (74 atoms): 76 s on one shared H100.", "relaxations with a learned potential, and not DFT, 2 runs (74 to 81 atoms): 2 s each on one shared H100.", "rev-vdW-DF2 relaxation of a slab in our DFT code, 10 runs (74 to 81 atoms): 46 to 287 s each on 16 vCPUs (AMD EPYC, Intel Xeon).", "rev-vdW-DF2 single point on a slab in our DFT code, with a search for lower electronic states, 4 runs (74 to 81 atoms): 24 to 639 s each on 16 vCPUs (AMD EPYC, Intel Xeon).", "a search for a fragment's poses with the learned potential PET-MAD (71 atoms): 497 s on 16 vCPUs (AMD EPYC).", "a search for a fragment's poses among spectators with the learned potential PET-MAD (81 atoms): 296 s on 16 vCPUs (Intel Xeon).", "r²SCAN+rVV10 single point on a slab in our DFT code, with a search for lower electronic states, 2 runs (74 to 81 atoms): 152 to 858 s each on 16 vCPUs (AMD EPYC, Intel Xeon).", "optB88-vdW single point on a slab in our DFT code, with a search for lower electronic states, 2 runs (74 to 81 atoms): 42 to 146 s each on 16 vCPUs (AMD EPYC).", "RPBE single point on a slab in our DFT code, with a search for lower electronic states, 2 runs (74 to 81 atoms): 41 to 59 s each on 16 vCPUs (AMD EPYC).", "rev-vdW-DF2 force constants of an adsorbate by finite differences in our DFT code, 2 runs (81 atoms): 368 to 636 s each on 16 vCPUs (AMD EPYC, Intel Xeon)."]}